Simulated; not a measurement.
{"formula": "Ca2NiIr3", "space_group": "R-3m", "property": "relaxed structure and formation energy", "method": {"name": "r²SCAN", "program": "dft", "known_error": "On alloys and other crystals with few anions or none in our tests, it missed measured formation enthalpies by 0.05 eV per atom and volumes by 1.5% on average. Its competing phases and elements may have used any of our builds. Put on one zero, their energies agreed within 0.13 meV per atom in nine of ten, but about one magnetic run in fifty ended in another state."}, "notes": ["A learned potential took the relaxation's first steps, and DFT finished it. No distortion of lower symmetry was looked for, except any that an order of spins or orbitals brings, so the crystal may be unstable against one.", "The values with spin–orbit coupling rest on a further run, with no atom moved and the spins started along c. All the others leave it out.", "The hull is built from a list of measured and predicted phases of these elements, in the same method. Most of those were relaxed by a learned potential and then loosely by DFT, which in a few left the potential's cell as it was.", "In our tests the cohesive energies of 22 transition metals missed by 0.4 eV per atom on average, and a compound carries its elements' errors in proportion.", "The states at the Fermi level are averaged over about 0.1 eV.", "The formation energy is relative to fcc Ca, ferromagnetic fcc Ni and fcc Ir.", "Our list of phases has no other structure of this formula, so none was compared."], "caution": "Some of these results are doubtful; see the notes after them.", "structure": {"cell": {"a": 5.291, "c": 12.656}, "sites": [["Ca", "6c", 0, 0, 0.3759], ["Ni", "3a", 0, 0, 0], ["Ir", "9d", 0.5, 0, 0.5]], "relaxed_in": "r²SCAN", "before_relaxation": {"source": "a calculated one from the Alexandria database", "space_group": "R-3m", "cell": {"a": 5.331, "c": 12.79}, "sites": [["Ca", "6c", 0, 0, 0.3758], ["Ni", "3a", 0, 0, 0], ["Ir", "9d", 0.5, 0, 0.5]]}}, "values": {"formation_energy_eV_per_atom": -0.476, "energy_above_hull_meV_per_atom": 4, "cohesive_energy_eV_per_atom": 5.51, "band_gap_eV": 0.0, "states_at_fermi_level_per_eV_per_atom": 0.56, "unenhanced_sommerfeld_coefficient_mJ_per_K2_per_mol_of_atoms": 1.32, "density_g_per_cm3": 11.62, "volume_Å3_per_atom": 17.05, "magnetic_order": "ferromagnetic", "kind_of_order_is_decided_in_this_method": true, "net_moment_μB_per_formula_unit": 0.59, "formation_energy_with_spin_orbit_eV_per_atom": -0.48, "band_gap_with_spin_orbit_eV": 0.0, "states_at_fermi_level_with_spin_orbit_per_eV_per_atom": 0.71, "dimensions_of_bonding": 3, "is_polar": false, "nearest_neighbours_Å": {"Ni–Ir": 2.6, "Ca–Ir": 3.06}, "neighbours": {"Ca": "9 Ir (3 at 3.06 and 6 at 3.08 Å), 3 Ni at 3.10 Å and 4 Ca (1 at 3.14 and 3 at 3.24 Å)", "Ni": "6 Ir at 2.60 Å and 6 Ca at 3.10 Å [icosahedron]", "Ir": "2 Ni at 2.60 Å, 4 Ir at 2.65 Å and 6 Ca (2 at 3.06 and 4 at 3.08 Å) [icosahedron]"}, "lowest_mixture_of_other_formulas": [{"formula": "CaIr2", "space_group": "P6_3/mmc", "share_of_atoms": 0.5, "formation_energy_eV_per_atom": -0.545, "structure_is_by_analogy": true}, {"formula": "CaNiIr", "space_group": "P4_122", "share_of_atoms": 0.5, "formation_energy_eV_per_atom": -0.416, "structure_is_from": "our own calculations"}], "energy_above_that_mixture_meV_per_atom": 4}, "notes_on_the_results": {"notes": ["The relaxed crystal is itself among the listed phases, one from Alexandria.", "DFT often gives a metal weak moments that the real one lacks, so this one's may not be real.", "Spin–orbit coupling takes its largest spin moment from 0.24 to 0.09 μB."]}, "run_times": {"relaxation_and_ground_state": ["The learned potential PET-OMat, first guess at the structure, which DFT may not use (6 atoms): 11 s on 4 vCPUs (AMD EPYC).", "r²SCAN single point, 9 runs: from 8 s (6 atoms, 7×7×7 k-mesh, light settings) to 33 s (12 atoms, 200 k-points, spin-polarised, light settings) on 4 vCPUs (AMD EPYC), summing to 2.5 min.", "r²SCAN single point, 2 runs (12 atoms, spin-polarised, light settings): 29 s (200 k-points) and 30 s (216 k-points) on 16 vCPUs (AMD EPYC).", "r²SCAN relaxation, 3 runs (6 atoms, 4 steps): from 10 s (1,024 k-points) to 17 s (1,024 k-points, spin-polarised) on 16 vCPUs (AMD EPYC), summing to 38 s.", "r²SCAN single point (12 atoms, 200 k-points, spin-polarised, light settings): 26 s on 16 vCPUs (AMD EPYC).", "r²SCAN single point with band energies (6 atoms, 1,024 k-points, bands at 247 k-points, spin-polarised): 20 s on 16 vCPUs (AMD EPYC).", "r²SCAN single point with density of states (6 atoms, 6×6×6 k-mesh, 12×12×12 k-mesh for the density of states, spin-polarised): 11 s on 16 vCPUs (AMD EPYC).", "r²SCAN+SOC single point with density of states (6 atoms, 6×6×6 k-mesh, 12×12×12 k-mesh for the density of states): 74 s on 16 vCPUs (AMD EPYC).", "Together these used 72 vCPU-minutes."]}}